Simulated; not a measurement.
{"formula": "CaLa2Se4", "space_group": "P2/m", "property": "spin–orbit splittings at the band edges", "method": {"name": "r²SCAN with spin–orbit coupling", "program": "dft", "known_error": "In our tests on 11 semiconductors with no atom heavier than tellurium, r²SCAN's split-off energies were typically 5% under the measured ones (in Carrier and Wei, arXiv:cond-mat/0403409), while its gaps are usually too narrow, and its spin splittings have had only one test against measurement (Sakano et al., arXiv:1205.3005)."}, "notes": ["The bands, and so the gap, were made self-consistent with spin–orbit coupling, with no atom moved.", "The crystal has an inversion, which with time reversal keeps every level twofold, so no band's spins are split.", "The remaining notes are on the crystal's structure and ground state.", "The gap in r²SCAN+rVV10 is typically 20 to 30% too narrow, by our tests."], "caution": "The crystal's structure or ground state is in some doubt; see the notes after the results.", "structure": {"cell": {"a": 7.447, "b": 4.351, "c": 7.155, "beta": 108.93}, "sites": [["Ca", "1a", 0, 0, 0], ["La", "1f", 0, 0.5, 0.5], ["La", "1g", 0.5, 0, 0.5], ["Se", "2m", 0.24, 0, 0.7409], ["Se", "2n", 0.2513, 0.5, 0.2452]], "relaxed_in": "r²SCAN+rVV10", "starting_structure": "a guess, made by putting other elements into a structure that a learned potential had relaxed, and scaling its cell"}, "values": {"r²SCAN_gap_without_the_coupling_eV": 1.65, "r²SCAN_gap_with_the_coupling_eV": 1.59, "valence_top_at": "Γ", "conduction_bottom_at": "Γ", "valence_spin_splitting_meV": 0, "valence_spin_splitting_coefficient_α_eV_Å": 0, "conduction_spin_splitting_meV": 0, "conduction_spin_splitting_coefficient_α_eV_Å": 0}, "ground_state": {"method": "r²SCAN+rVV10", "program": "dft", "energy_above_hull_meV_per_atom": 125, "magnetic_order": "none"}, "notes_on_the_results": {"notes": ["Without the coupling, neither edge is a threefold level that lies clear of the other bands, so no split-off energy is given.", "The remaining notes are on the crystal's structure and ground state.", "Another structure of this formula, one built by analogy with a form of SrLa₂Se₄, in space group I-42d, lies 119 meV per atom below the crystal."]}, "run_times": {"this_property": ["r²SCAN single point, 2 runs (7 atoms): 11 s (48 k-points) and 20 s (180 k-points) on 4 vCPUs.", "r²SCAN single point with band energies, 2 runs (7 atoms, 48 k-points): 8 s (bands at 21 k-points) and 27 s (bands at 109 k-points) on 4 vCPUs (AMD EPYC).", "r²SCAN+SOC single point with band energies (7 atoms, 48 k-points, with a search for the band edges over many further k-points): 10 s on 16 vCPUs (AMD EPYC).", "Together these used 7.1 vCPU-minutes."]}}